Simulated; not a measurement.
{"formula": "Ta5RuRh4", "space_group": "P4/mmm", "property": "orbital make-up of the electronic states", "method": {"name": "r²SCAN, with Löwdin's projections of the states", "program": "our DFT code", "known_error": "In our tests on 61 crystals, our DFT code and VASP agreed within 0.05 eV on a centre and 1 point on a share nine times in ten, but another choice of orbitals often changes a share by 10 to 60% of itself, and typically moves a centre by 0.1 eV, or by 0.3 for an early metal's d and 0.7 for a metal's p."}, "notes": ["Our DFT code projects the states on free atoms' orbitals, made orthogonal by Löwdin's method, and our own script averages over energy, so counts and shares are approximate.", "A shell's centre is the mean energy of the middle 80% of its filled states, over all its element's atoms, and its marks are the means around their 10% and 90% points. Its count includes its share of the bonds, so a formally empty shell has one too.", "Energies are from the Fermi level, and states are counted down to −12 eV, or −17 for Ta 5d. A shell may have gaps between its marks, so its centre is a mean and needn't be a level. Weight in a distant band can pull a mark far out, and the centre too.", "Densities of states are of both spins, and are converged to about 5%, except beside narrow peaks and in dips. Those at the Fermi level are averaged over about 0.1 eV, so beside a steep edge they take in its tail.", "The rest of the states lies in shells that aren't named, such as most elements' outer s, or in no orbital, as between the atoms. Most metals' empty p shells aren't projected on, so their neighbours' counts and shares take in part of that weight.", "These states are calculated without spin–orbit coupling, which would split Ta 5d."], "structure": {"cell": {"a": 2.894, "c": 18.708}, "sites": [["Ta", "1a", 0, 0, 0], ["Ta", "2g", 0, 0, 0.2018], ["Ta", "2g", 0, 0, 0.4042], ["Ru", "1d", 0.5, 0.5, 0.5], ["Rh", "2h", 0.5, 0.5, 0.1011], ["Rh", "2h", 0.5, 0.5, 0.3033]], "relaxed_in": "r²SCAN", "starting_structure": "a calculated one from the Alexandria database"}, "values": {"filled_shells": {"Ta 5d": {"electrons_per_atom": 3.9, "centre_eV": -2.77, "lower_mark_eV": -5.2, "upper_mark_eV": -0.4}, "Ru 4d": {"electrons_per_atom": 7.3, "centre_eV": -2.94, "lower_mark_eV": -5.0, "upper_mark_eV": -0.9}, "Rh 4d": {"electrons_per_atom": 8.2, "centre_eV": -3.22, "lower_mark_eV": -5.0, "upper_mark_eV": -1.3}}, "states_at_the_fermi_level_per_eV_per_atom": 0.81, "mean_states_per_eV_per_atom_in_ranges_from_the_fermi_level": {"−1.5 to 0 eV": 0.85, "−0.3 to 0 eV": 0.85, "0 to 0.3 eV": 0.79, "0 to 1.5 eV": 0.69}, "shares_at_the_fermi_level_percent": {"Ta 5d": 60, "Rh 4d": 20, "Ru 4d": 10, "the rest": 11}, "states_at_the_fermi_level_per_eV_per_atom_of_its_element": {"Ta 5d": 0.97, "Ru 4d": 0.78, "Rh 4d": 0.41}}, "ground_state": {"method": "r²SCAN", "program": "our DFT code", "energy_above_hull_meV_per_atom": 58, "magnetic_order": "none"}, "notes_on_the_results": {"notes": ["Within 1.5 eV of the Fermi level the density of states, per eV and atom and averaged over about 0.1 eV, is highest (0.95) at −0.50 eV. Within 1.5 eV of the Fermi level it is lowest (0.52) at +1.35 eV."]}, "run_times": {"this_property": ["Our DFT code, r²SCAN single point with density of states (10 atoms, 432 k-points, 2,116-point k-mesh for the density of states): 20 s on 16 vCPUs (AMD EPYC)."]}}